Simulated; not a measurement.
{"formula": "CdZnTe2", "space_group": "P-4m2", "property": "refractive index and optical absorption", "method": {"name": "r²SCAN+rVV10 by independent particles, moved to HSE06's gap, without excitons, local fields, phonons or spin–orbit coupling", "program": "dft", "known_error": "In our tests on 54 crystals with direct gaps over 1.2 eV, it missed the refractive index measured below the gap by 3% on average, while Abbe numbers were about a quarter too high, and absorption near the edge was often only half the measured."}, "notes": ["If p, d or f levels of Te form a band edge, spin–orbit coupling mixes them, which can shrink the spread between polarisations.", "The onsets share the error of HSE06's gap. In our tests on 150 semiconductors to which it gave 1 to 4 eV, HSE06 missed the measured gap by 0.3 eV on average, and was up to about 1 eV too narrow in ionic ones.", "The remaining notes are on the crystal's structure and ground state.", "The gap in r²SCAN+rVV10 is typically 20 to 30% too narrow, by our tests.", "With spin–orbit coupling a gap in r²SCAN+rVV10 is usually too narrow, so it needn't be nearer the real one than the gap without."], "caution": "Some of these results are doubtful; see the notes after them.", "structure": {"cell": {"a": 4.436, "c": 6.346}, "sites": [["Cd", "1a", 0, 0, 0], ["Zn", "1c", 0.5, 0.5, 0.5], ["Te", "2g", 0, 0.5, 0.2705]], "relaxed_in": "r²SCAN+rVV10", "starting_structure": "a calculated one from the Open Quantum Materials Database"}, "values": {"refractive_index_at_long_wavelengths": 2.71, "electronic_permittivity": 7.35, "refractive_index_at_589_nm": 3.07, "refractive_index_at_589_nm_by_polarisation": {"across c": 3.05, "along c": 3.09}, "birefringence_at_long_wavelengths": 0.011, "birefringence_at_589_nm": 0.039, "abbe_number": null, "onset_of_direct_absorption_at_1_per_μm_eV": 1.88, "onset_above_band_gap_eV": 0.06, "onset_of_direct_absorption_at_10_per_μm_eV": 3.01, "direct_absorption_at_589_nm_per_μm": 3.0, "efficiency_of_an_ideal_solar_cell_0.5_μm_thick_by_direct_absorption_percent": 24.1}, "ground_state": {"method": "r²SCAN+rVV10", "program": "dft", "energy_above_hull_meV_per_atom": 12, "magnetic_order": "none"}, "notes_on_the_results": {"notes": ["Every transition is moved up by 0.44 eV, which makes the least direct gap 1.82 eV, as in HSE06. That is also its band gap.", "The transition across r²SCAN+rVV10's least direct gap, at Γ, is allowed: its Kane energy 2|p|²/m is 8.35 eV, as a mean over polarisations (13 across c and 0.00 along c). That is summed over the 2 transitions within about 0.03 eV of the lowest. Another strong transition lies only 0.13 eV higher, and isn't counted.", "Some polarisation reaches 1 per μm at 1.85 eV, and at 1.97 eV all of them do, a spread of 0.12 eV. By axis, it is first reached at 1.85 eV across c and 1.97 eV along c.", "Up to 9 eV, the mean ε₂, smoothed, has peaks of 17 at 5.3 eV and 9.6 at 6.6 eV.", "Light of 589 nm lies above the direct gap, so the index there is the real part of a complex one, which we haven't tested and which can change fast with the wavelength. The mean index rises by 0.1298 from 656 to 486 nm, for an Abbe number of 15.9, which doesn't count, since the crystal absorbs at or near those wavelengths.", "Sunlight (AM1.5G) offers 19.1 mA/cm² above the band gap of 1.82 eV, of which a film 500 nm thick on a mirror, with no reflection at its front, absorbs 17.2. With only the radiative loss of a perfect absorber with that gap, a film's efficiency would be 24.1%.", "Spin–orbit coupling, which is left out, narrows the least direct gap by 0.30 eV, and may move the onsets by as much. The absorption at 589 nm could then be much stronger. A solar cell's efficiency could be far from this one.", "The remaining notes are on the crystal's structure and ground state.", "Another structure of this formula, one from the Materials Project in space group I-42d, lies 8 meV per atom below the crystal."]}, "run_times": {"this_property": ["HSE06 single point with band energies (4 atoms, 108 k-points, bands at 2 k-points): 14 s on 16 vCPUs (AMD EPYC).", "r²SCAN+rVV10 single point with independent-particle optics, 2 runs (4 atoms, 150 k-points): 12 s (1 k-point for the optics, 8 empty bands) and 62 s (23 empty bands) on 4 vCPUs (AMD EPYC).", "Together these used 8.7 vCPU-minutes."]}}